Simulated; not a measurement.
{"material": "amorphous Al₇₀Mg₂₄La₆ oxide", "nominal_atomic_percent": {"Al": 29.41, "La": 2.52, "Mg": 10.08, "O": 57.98}, "how_its_cells_were_made": "The learned potential PET-MAD-S 1.6 cooled 6 melts of about 100 atoms (starting temperature 3100 to 3700 K) at 67 to 82 K/ps, with its pressure corrected to DFT's, to 45% of their starting temperature, and then to 300 K in a few ps. VASP, in r²SCAN+rVV10 without spin, then relaxed each glass's atoms and volume at 0 K. Springs kept the hot anions from pairing. So fast a quench leaves more disorder than a real glass has, and the composition may really crystallise or unmix.", "cell": "Number 6 of 6. One cell's values scatter about the glass's.", "atoms_in_the_cell": {"Al": 30, "La": 2, "Mg": 11, "O": 59}, "structure": {"method": "A learned potential's quench, last relaxed in r²SCAN+rVV10 by our DFT code.", "cubic_cell_side_angstrom": 10.518, "positions_angstrom": {"Al": [[4.46, 6.12, 7.98], [3.0, 10.42, 0.47], [4.37, 5.46, 1.88], [8.27, 8.71, 8.94], [9.82, 10.0, 4.41], [7.0, 7.54, 6.43], [6.37, 5.25, 10.25], [3.73, 8.48, 6.62], [0.86, 2.11, 3.07], [5.29, 3.1, 7.35], [2.41, 7.68, 1.78], [6.57, 3.32, 1.54], [8.85, 1.9, 1.61], [9.06, 6.25, 8.64], [1.93, 5.35, 4.09], [5.84, 2.93, 4.48], [0.12, 1.39, 10.3], [9.39, 0.61, 7.49], [9.13, 4.32, 0.42], [6.76, 10.25, 4.59], [8.69, 1.96, 4.9], [10.31, 7.15, 3.78], [7.32, 5.96, 3.94], [4.38, 6.38, 4.85], [10.32, 7.09, 0.79], [0.22, 5.41, 6.76], [7.94, 4.58, 6.26], [1.38, 2.6, 8.04], [3.0, 3.79, 6.46], [3.69, 2.57, 2.18]], "La": [[2.87, 10.35, 4.56], [1.27, 8.6, 8.63]], "Mg": [[8.22, 9.36, 1.7], [3.55, 0.44, 7.83], [7.65, 2.81, 8.91], [9.67, 4.3, 3.67], [0.54, 9.87, 1.68], [1.51, 3.97, 0.66], [5.34, 8.49, 10.12], [5.71, 0.38, 1.75], [4.1, 2.81, 9.86], [6.31, 0.08, 7.7], [5.16, 8.34, 2.78]], "O": [[4.09, 4.34, 7.92], [5.03, 1.72, 8.37], [4.02, 1.31, 0.94], [8.91, 6.1, 3.2], [4.75, 9.92, 6.69], [8.23, 10.05, 3.58], [6.83, 4.34, 4.49], [3.61, 8.02, 4.87], [3.75, 9.68, 9.63], [9.5, 2.13, 3.32], [5.38, 6.42, 9.46], [6.8, 3.89, 7.41], [0.11, 1.48, 8.43], [7.87, 6.27, 5.61], [5.87, 6.9, 3.85], [9.58, 9.57, 8.2], [4.04, 7.14, 1.48], [3.71, 5.36, 3.46], [9.61, 0.69, 5.72], [9.92, 8.23, 2.1], [5.3, 2.87, 2.8], [6.93, 1.56, 4.87], [0.21, 6.65, 8.03], [8.09, 5.24, 9.88], [2.65, 1.88, 3.34], [1.29, 4.08, 7.1], [1.09, 3.91, 3.37], [8.31, 3.78, 1.86], [2.7, 9.44, 2.0], [9.19, 4.88, 7.51], [1.34, 0.08, 10.48], [0.59, 2.32, 1.31], [9.19, 2.68, 10.26], [1.45, 6.77, 2.97], [2.99, 5.36, 5.64], [7.12, 9.21, 5.95], [6.76, 9.45, 9.19], [3.25, 7.35, 7.89], [7.81, 7.31, 7.96], [9.2, 7.61, 10.04], [4.61, 3.05, 5.7], [0.66, 0.26, 3.47], [0.01, 5.3, 0.63], [5.27, 10.2, 3.62], [6.27, 9.05, 1.34], [3.47, 4.04, 1.14], [1.4, 7.67, 0.37], [9.45, 0.33, 0.91], [7.85, 1.3, 7.75], [9.08, 3.54, 5.41], [6.1, 3.46, 10.25], [2.62, 2.02, 6.94], [10.39, 8.48, 4.86], [6.06, 5.17, 1.51], [2.06, 2.87, 9.62], [5.32, 6.75, 6.5], [7.12, 1.61, 1.52], [2.29, 9.63, 6.79], [0.36, 5.8, 5.03]]}}, "density": {"method": "The volume that VASP's r²SCAN+rVV10 gave after the learned potential's quench.", "known_error": "It was 4% from the measured density (root mean square) in 45 oxide glasses and dense films.", "g_per_cm3": 3.28}, "thermal_conductivity": {"method": "Calculated by the harmonic theory of Allen and Feldman, in r²SCAN+rVV10 without spin, by our plane-wave PAW DFT code. That relaxed the cell's atoms again at its volume, to 0.003 eV/Å, and found its force constants by perturbation theory, at 500 eV and Γ. They were interpolated to 4×4×4 wavevectors, with the long-ranged forces of the Born charges. A mode's diffusivity sums its couplings to the others by the heat flux, and we gave that sum's delta function a Gaussian's standard deviation of 1.4 meV, which is four spacings of the lower half of the modes. The modes have Bose–Einstein statistics, and the structure is frozen at every temperature. Anharmonicity, the long free paths of sound waves, any electrons' heat and a film's interfaces are left out.", "known_error": "It usually reads low, and it failed its check on films. For about 55 bulk oxide glasses at room temperature, it gave a median 0.8 of the measured value, and 0.65 to 1.1 for eight in ten. About a quarter of those were measured as diffusivities, which we multiplied by our own heat capacities. For 19 oxide and nitride films the median was 0.8 too, but that range was 0.5 to 1.6, and it predicted the changes between one laboratory's films no better than assuming none. In–Zn and In–Ga–Zn oxides read 0.45 to 0.75, and no oxide of Hf or Zr could be checked. Other temperatures are nearly unchecked, and the cold values can be much lower still, as Si₃N₄'s was at 100 K.", "at_300_k_w_per_m_k": 1.32, "along_x_y_and_z_at_300_k_w_per_m_k": [1.42, 1.33, 1.2], "by_temperature_w_per_m_k": {"100 K": 0.525, "150 K": 0.82, "200 K": 1.04, "250 K": 1.2, "300 K": 1.32, "400 K": 1.46, "500 K": 1.55, "600 K": 1.6}}, "dielectric_response": {"method": "Perturbation theory in r²SCAN+rVV10 by our DFT code, on a shifted 2×2×2 mesh, with the ions' part from the harmonic modes at Γ. One soft mode can dominate that part in a cell.", "known_error": "These weren't themselves checked against measurements. In 356 oxide cells both constants were a median 2% above those of a method in VASP, whose static constant erred by about 25% against measured oxides. That one was 1.6 to 1.8 times too high for five of nine films with much La or Zr, and only 0.4 to 0.6 of the four highest measured constants, those of Nb₂O₅, SrTa₂O₆, LaLuO₃ and a bismuth borate.", "electronic_dielectric_constant": 2.88, "static_dielectric_constant": 10.0, "mean_born_charges_e": {"Al": 2.67, "La": 3.98, "Mg": 2.01, "O": -1.87}}, "run_times": ["r²SCAN+rVV10 relaxation, perturbation theory with a field and Allen–Feldman sums in our DFT code (102 atoms): 387 s on 16 vCPUs (AMD EPYC)."]}